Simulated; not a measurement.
{"formula": "Ca2Al(OH)6Br·2H2O", "space_group": "P-1", "property": "spin–orbit splittings at the band edges", "method": {"name": "r²SCAN with spin–orbit coupling", "program": "dft", "known_error": "In our tests on 11 semiconductors with no atom heavier than tellurium, r²SCAN's split-off energies were typically 5% under the measured ones (in Carrier and Wei, arXiv:cond-mat/0403409), while its gaps are usually too narrow, and its spin splittings have had only one test against measurement (Sakano et al., arXiv:1205.3005)."}, "notes": ["The bands, and so the gap, were made self-consistent with spin–orbit coupling, with no atom moved.", "The crystal has an inversion, which with time reversal keeps every level twofold, so no band's spins are split.", "The remaining notes are on the crystal's structure and ground state.", "The gap in r²SCAN+rVV10 is typically 20 to 30% too narrow, by our tests."], "structure": {"cell": {"a": 5.677, "b": 5.712, "c": 8.576, "alpha": 73.57, "beta": 71.06, "gamma": 60.45}, "sites": [["Ca", "2i", 0.3068, 0.3159, 0.0729], ["Al", "1a", 0, 0, 0], ["O", "2i", 0.1041, 0.7221, 0.876], ["O", "2i", 0.194, 0.2256, 0.3776], ["O", "2i", 0.2618, 0.7201, 0.1255], ["O", "2i", 0.2989, 0.0877, 0.8757], ["H", "2i", 0.0001, 0.7166, 0.5656], ["H", "2i", 0.2222, 0.7178, 0.7659], ["H", "2i", 0.26, 0.7431, 0.2329], ["H", "2i", 0.2754, 0.2801, 0.4363], ["H", "2i", 0.3031, 0.1859, 0.7641], ["Br", "1h", 0.5, 0.5, 0.5]], "relaxed_in": "r²SCAN+rVV10", "starting_structure": "a calculated one from the Alexandria database"}, "values": {"r²SCAN_gap_without_the_coupling_eV": 5.03, "r²SCAN_gap_with_the_coupling_eV": 5.02, "valence_top_at": "Γ", "conduction_bottom_at": "Γ", "valence_spin_splitting_meV": 0, "valence_spin_splitting_coefficient_α_eV_Å": 0, "conduction_spin_splitting_meV": 0, "conduction_spin_splitting_coefficient_α_eV_Å": 0}, "ground_state": {"method": "r²SCAN+rVV10", "program": "dft", "energy_above_hull_meV_per_atom": 0, "magnetic_order": "none"}, "notes_on_the_results": {"notes": ["Without the coupling, neither edge is a threefold level that lies clear of the other bands, so no split-off energy is given."]}, "run_times": {"this_property": ["r²SCAN single point (22 atoms, 48 k-points): 8 s on 4 vCPUs (AMD EPYC).", "r²SCAN single point (22 atoms, 210 k-points): 11 s on 16 vCPUs (AMD EPYC).", "r²SCAN single point with band energies, 2 runs (22 atoms, 48 k-points): 6 s (bands at 22 k-points) and 8 s (bands at 132 k-points) on 16 vCPUs (AMD EPYC).", "r²SCAN+SOC single point with band energies (22 atoms, 48 k-points, with a search for the band edges over many further k-points): 11 s on 16 vCPUs (AMD EPYC).", "Together these used 10 vCPU-minutes."]}}